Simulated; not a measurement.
{"material": "amorphous SiO₂/largely crystalline HfO₂ with an oxide layer of 75% Y and 25% B", "family": "dipole layers between amorphous silica and largely crystalline hafnia", "design": {"dopant": "Y", "codopant": "B", "share": 25}, "added_cations_1e14_per_cm2": {"B": 1.81, "Y": 5.44}, "method": "Learned potentials made this structure. NEP89 quenched the two films, and PET-MAD relaxed them, and then, with every mass set to 25 u, melted the middle of the stack at 5000 K, held it at 3200 K for 4.5 ps, cooled it to 1400 K in 9 ps and then to 100 K, and relaxed it. r²SCAN at 500 eV (PAW, Γ point, dipole correction) then relaxed it for up to 12 steps, towards 0.12 eV/Å. Atoms tagged 0 stayed where the potentials put them, and those tagged 2 moved as one body. The undoped stacks' and crystalline oxides' values were calculated beforehand in the DFT code, with the same PAW files. A threshold shift is the vacuum step of a blank, which is the same stack with a layer of HfO₂, less this stack's.", "check_against_measurements": "This method missed its check: for six elements, differences between mean shifts were 0.32 V off, where 0.25 was allowed and predicting no change gives 0.44. That supports a large change's direction, and not its size. The other quantities are unchecked. No measured shift was compared for B. Measured with Y alone, in other stacks: −0.14 V for 0.1 nm of its oxide, and −0.22 V for 0.7 nm (Zheng et al., IEEE Transactions on Electron Devices, 2022).", "limits": "There is no silicon channel, gate metal or fixed charge, and the layer was put at the interface by hand. The potentials have no explicit long-range electrostatics. PET-MAD's energies favour large dipoles more than r²SCAN's do, so it probably exaggerates differences between layers. The slab's free faces can set its gap. The melt's height is fixed by an assumed volume for each oxide, which the added thickness mostly repeats.", "note": "This is one small glass. Its step scatters from glass to glass by 0.6 to 1.2 V, depending on the layer, so only the mean of many is a prediction. A state's shares are as the DFT code divides it among the atoms, and another division would give other shares.", "zero_of_the_shifts": "The blank only adds HfO₂ to HfO₂, which should shift nothing, yet its vacuum step lies 0.26 ± 0.05 V from that of the stack with no layer, for an unknown cause. So the zero of these shifts is unsure by about that much, and those from the blank were mostly more negative than the measured ones.", "threshold_shift_of_all_cells_V": {"mean": -0.289, "standard_error": 0.069, "cells": 127, "mean_from_the_stack_with_no_layer": -0.021}, "r2SCAN": {"vacuum_step_hafnia_less_silica_eV": -0.908, "slab_gap_eV": 4.362, "highest_filled_state_shares": {"O": 0.94, "Si": 0.0, "Hf": 0.04, "B": 0.0, "Y": 0.02}, "lowest_empty_state_shares": {"O": 0.54, "Si": 0.04, "Hf": 0.33, "B": 0.01, "Y": 0.09}, "threshold_shift_V": -0.381, "largest_force_left_eV_per_angstrom": 0.082, "dopants": {"B": {"effective_coordination_number": 2.97, "oxygen_bond_angstrom": 1.37, "share_of_its_oxygens_on_Si": 0.17, "share_of_its_oxygens_on_Hf": 0.33}, "Y": {"effective_coordination_number": 5.36, "oxygen_bond_angstrom": 2.267, "share_of_its_oxygens_on_Si": 0.38, "share_of_its_oxygens_on_Hf": 0.5}}, "Si_O_Si_bridges": 44, "oxygens_on_one_Si": 8, "O_O_bonds": 0}, "structure_from_the_learned_potentials": {"cell_angstrom": [10.5, 10.5, 29.0], "elements": "O O O Si O Si Si Si Si O O O Si O O Si O O Si O Si O O Si O Si O Si O Si O O O O O Si O O Si O Si O O O O O O Si O O O O O O O Si O Si Si Si Si O Si O O O O O Si O O O O Hf O Hf Hf O O O O O O O O O Hf Hf O O O Hf O Hf O O O O Hf O Hf O O O Hf O Hf Hf O O O O Hf Hf Hf O Hf Hf O Hf O O O Hf Hf Hf O O O Hf O Hf O O O O O O O O Hf O O O B O Y Y O O O O Y B O Y Y O O O O O O Y", "tags": "10100111100101111100001100001000111111010101001000010001111010110101010022122122122221112121112222212211211121221221111211112212122111212111122211111111111111111111", "positions_angstrom": [[2.425, 5.804, 10.488], [8.64, 5.703, 7.542], [1.949, 9.742, 9.142], [5.654, 4.928, 6.732], [6.681, 10.021, 8.841], [5.403, 0.425, 8.745], [9.457, 4.858, 13.6], [2.305, 7.274, 11.227], [1.615, 4.886, 9.347], [6.353, 4.644, 8.178], [8.553, 8.902, 7.423], [10.429, 2.058, 12.076], [1.719, 0.686, 8.523], [9.858, 9.881, 15.368], [6.684, 6.359, 11.574], [9.973, 8.901, 11.303], [5.241, 0.91, 10.29], [0.788, 7.956, 11.047], [2.967, 1.622, 5.954], [2.766, 3.223, 5.642], [8.082, 9.222, 8.921], [2.188, 3.916, 8.011], [7.479, 7.841, 9.589], [1.027, 2.49, 11.03], [8.873, 7.211, 5.394], [7.969, 4.474, 8.388], [9.904, 9.843, 5.382], [2.728, 4.519, 6.596], [8.588, 4.488, 12.31], [0.227, 0.651, 5.924], [0.451, 7.987, 6.764], [4.494, 1.259, 5.46], [6.113, 3.819, 11.78], [9.318, 9.608, 9.952], [8.066, 4.575, 9.966], [3.196, 8.765, 8.937], [1.246, 1.556, 9.743], [6.332, 9.234, 11.611], [8.563, 2.838, 6.001], [2.492, 2.401, 11.776], [8.208, 5.837, 5.971], [10.128, 9.769, 12.648], [2.876, 1.287, 7.548], [4.338, 2.584, 13.505], [8.455, 3.114, 7.614], [5.592, 3.574, 5.866], [2.73, 7.397, 12.817], [9.53, 8.482, 6.21], [0.432, 0.506, 7.539], [6.58, 5.996, 5.924], [1.726, 0.815, 5.261], [8.511, 5.95, 14.36], [4.114, 5.325, 6.858], [0.811, 6.047, 8.55], [7.326, 1.817, 5.585], [7.176, 7.85, 11.164], [4.112, 0.198, 12.424], [3.221, 1.567, 12.934], [5.645, 0.26, 11.749], [1.43, 6.865, 7.298], [5.908, 2.91, 13.148], [1.761, 5.754, 6.147], [7.326, 4.822, 11.396], [0.761, 3.926, 10.303], [8.563, 4.352, 5.315], [4.35, 9.735, 8.356], [5.712, 1.647, 7.699], [3.447, 8.161, 10.423], [5.797, 2.002, 6.128], [8.681, 7.936, 11.863], [2.737, 7.598, 7.928], [9.898, 2.016, 5.62], [8.282, 2.967, 21.925], [9.755, 9.966, 23.31], [4.532, 7.994, 19.374], [9.757, 2.966, 23.31], [1.918, 8.216, 22.207], [6.926, 8.136, 20.108], [0.551, 4.714, 23.677], [3.031, 6.466, 21.922], [7.401, 6.303, 18.09], [5.752, 6.468, 21.728], [8.61, 1.218, 23.738], [3.359, 4.716, 23.736], [8.28, 6.47, 21.926], [9.277, 2.559, 18.889], [5.446, 2.822, 19.581], [3.729, 7.883, 17.462], [0.55, 8.217, 23.68], [9.654, 8.15, 20.098], [5.751, 9.967, 21.729], [5.503, 9.867, 19.532], [4.791, 6.077, 17.608], [0.664, 6.635, 19.508], [0.505, 2.966, 21.722], [5.799, 1.216, 23.685], [3.033, 2.967, 21.922], [8.611, 8.219, 23.739], [4.505, 2.965, 23.312], [4.241, 1.085, 19.898], [7.168, 1.218, 22.214], [3.358, 1.217, 23.735], [6.49, 3.736, 14.399], [1.718, 8.338, 20.087], [7.17, 4.717, 22.212], [1.484, 10.138, 17.907], [5.683, 6.286, 19.5], [0.416, 9.812, 19.664], [0.502, 9.965, 21.723], [6.986, 4.641, 20.11], [0.503, 6.467, 21.723], [8.612, 4.719, 23.737], [8.305, 8.214, 18.6], [7.166, 8.218, 22.215], [1.92, 4.715, 22.207], [1.445, 1.205, 20.015], [3.108, 4.608, 17.924], [2.917, 1.134, 18.396], [6.746, 2.992, 18.057], [4.502, 9.966, 23.313], [2.216, 6.624, 18.102], [2.808, 4.905, 16.026], [1.779, 4.802, 20.013], [8.212, 4.343, 18.52], [1.919, 1.217, 22.206], [9.756, 6.467, 23.31], [9.431, 9.972, 18.278], [5.8, 4.716, 23.682], [1.679, 2.947, 18.035], [4.503, 6.465, 23.312], [5.754, 2.966, 21.728], [0.499, 8.833, 16.562], [8.871, 1.866, 15.954], [9.896, 5.005, 19.359], [3.358, 8.216, 23.734], [4.47, 4.65, 19.665], [0.55, 1.217, 23.678], [6.815, 1.11, 19.973], [10.137, 7.455, 17.783], [6.861, 9.634, 18.033], [0.517, 3.185, 19.609], [3.03, 9.967, 21.922], [8.279, 9.968, 21.926], [5.798, 8.216, 23.687], [8.931, 3.176, 15.678], [2.217, 0.811, 13.976], [1.856, 6.164, 14.592], [3.545, 9.185, 14.108], [2.41, 8.496, 15.897], [4.132, 2.728, 17.938], [0.444, 5.31, 13.285], [6.455, 1.379, 12.631], [6.799, 5.549, 15.688], [5.927, 8.442, 15.16], [8.493, 4.234, 16.466], [10.341, 1.111, 13.974], [7.962, 1.089, 17.859], [9.615, 3.457, 14.497], [0.216, 7.412, 15.133], [4.78, 7.753, 15.601], [7.145, 7.866, 15.422], [5.684, 9.502, 14.368], [4.126, 9.994, 17.868], [8.998, 8.168, 14.171]]}, "structure_after_r2SCAN": {"cell_angstrom": [10.5, 10.5, 29.0], "elements": "O O O Si O Si Si Si Si O O O Si O O Si O O Si O Si O O Si O Si O Si O Si O O O O O Si O O Si O Si O O O O O O Si O O O O O O O Si O Si Si Si Si O Si O O O O O Si O O O O Hf O Hf Hf O O O O O O O O O Hf Hf O O O Hf O Hf O O O O Hf O Hf O O O Hf O Hf Hf O O O O Hf Hf Hf O Hf Hf O Hf O O O Hf Hf Hf O O O Hf O Hf O O O O O O O O Hf O O O B O Y Y O O O O Y B O Y Y O O O O O O Y", "tags": "10100111100101111100001100001000111111010101001000010001111010110101010022122122122221112121112222212211211121221221111211112212122111212111122211111111111111111111", "positions_angstrom": [[2.534, 5.757, 10.394], [8.64, 5.703, 7.542], [1.973, 9.747, 9.15], [5.654, 4.928, 6.732], [6.681, 10.021, 8.841], [5.401, 0.42, 8.73], [9.638, 4.635, 13.527], [2.397, 7.204, 11.15], [1.624, 4.863, 9.329], [6.353, 4.644, 8.178], [8.553, 8.902, 7.423], [10.479, 1.94, 12.041], [1.719, 0.686, 8.523], [10.131, 9.593, 15.316], [6.756, 6.304, 11.592], [10.056, 8.808, 11.216], [5.24, 0.873, 10.282], [0.866, 7.855, 10.964], [2.967, 1.622, 5.954], [2.766, 3.223, 5.642], [8.082, 9.222, 8.921], [2.188, 3.916, 8.011], [7.488, 7.821, 9.559], [1.082, 2.46, 11.05], [8.873, 7.211, 5.394], [7.969, 4.474, 8.388], [9.904, 9.843, 5.382], [2.728, 4.519, 6.596], [8.685, 4.414, 12.259], [0.227, 0.651, 5.924], [0.451, 7.987, 6.764], [4.494, 1.259, 5.46], [6.183, 3.749, 11.759], [9.356, 9.565, 9.92], [8.099, 4.563, 9.954], [3.217, 8.77, 8.912], [1.299, 1.582, 9.727], [6.397, 9.166, 11.595], [8.563, 2.838, 6.001], [2.541, 2.31, 11.811], [8.208, 5.837, 5.971], [10.258, 9.632, 12.574], [2.876, 1.287, 7.548], [4.437, 2.464, 13.468], [8.455, 3.114, 7.614], [5.592, 3.574, 5.866], [2.849, 7.246, 12.723], [9.53, 8.482, 6.21], [0.432, 0.506, 7.539], [6.58, 5.996, 5.924], [1.726, 0.815, 5.261], [8.805, 5.752, 14.362], [4.114, 5.325, 6.858], [0.811, 6.047, 8.55], [7.326, 1.817, 5.585], [7.239, 7.787, 11.141], [4.199, 0.083, 12.408], [3.306, 1.444, 12.927], [5.707, 0.187, 11.707], [1.43, 6.865, 7.298], [6.002, 2.803, 13.106], [1.761, 5.754, 6.147], [7.393, 4.764, 11.402], [0.82, 3.915, 10.343], [8.563, 4.352, 5.315], [4.361, 9.734, 8.305], [5.712, 1.647, 7.699], [3.509, 8.149, 10.38], [5.797, 2.002, 6.128], [8.772, 7.844, 11.778], [2.737, 7.598, 7.928], [9.898, 2.016, 5.62], [8.674, 2.428, 21.75], [10.147, 9.427, 23.134], [4.925, 7.466, 19.186], [10.149, 2.427, 23.134], [2.31, 7.677, 22.031], [7.307, 7.623, 19.954], [0.943, 4.175, 23.502], [3.423, 5.927, 21.747], [7.774, 5.854, 17.946], [6.144, 5.929, 21.553], [9.002, 0.678, 23.563], [3.751, 4.177, 23.561], [8.672, 5.93, 21.751], [9.667, 2.05, 18.653], [5.829, 2.304, 19.415], [4.086, 7.368, 17.297], [0.942, 7.678, 23.505], [10.052, 7.615, 19.949], [6.143, 9.427, 21.553], [5.902, 9.348, 19.37], [5.211, 5.573, 17.382], [1.053, 6.1, 19.333], [0.897, 2.426, 21.546], [6.191, 0.676, 23.51], [3.425, 2.427, 21.746], [9.003, 7.679, 23.563], [4.897, 2.426, 23.137], [4.638, 0.57, 19.738], [7.56, 0.678, 22.038], [3.75, 0.678, 23.56], [6.621, 3.604, 14.34], [2.116, 7.814, 19.906], [7.562, 4.178, 22.037], [1.881, 9.662, 17.761], [6.068, 5.774, 19.33], [0.829, 9.284, 19.511], [0.894, 9.426, 21.548], [7.372, 4.125, 19.928], [0.895, 5.928, 21.548], [9.004, 4.18, 23.562], [8.701, 7.703, 18.475], [7.558, 7.678, 22.04], [2.312, 4.175, 22.031], [1.847, 0.687, 19.851], [3.459, 4.069, 17.73], [3.324, 0.619, 18.238], [7.131, 2.427, 17.923], [4.894, 9.426, 23.138], [2.642, 6.091, 17.988], [3.057, 4.491, 15.874], [2.156, 4.256, 19.834], [8.573, 3.816, 18.336], [2.311, 0.677, 22.03], [10.148, 5.928, 23.134], [9.84, 9.453, 18.121], [6.192, 4.176, 23.507], [2.057, 2.421, 17.848], [4.895, 5.926, 23.137], [6.146, 2.426, 21.552], [0.798, 8.464, 16.432], [8.976, 1.534, 15.724], [10.296, 4.482, 19.104], [3.75, 7.677, 23.559], [4.853, 4.148, 19.456], [0.942, 0.678, 23.502], [7.217, 0.566, 19.804], [10.564, 6.983, 17.609], [7.26, 9.106, 17.884], [0.894, 2.655, 19.423], [3.422, 9.427, 21.747], [8.671, 9.428, 21.75], [6.19, 7.677, 23.512], [9.015, 2.86, 15.492], [2.333, 0.646, 13.965], [2.138, 5.807, 14.438], [3.661, 8.969, 14.027], [2.74, 8.072, 15.807], [4.517, 2.214, 17.76], [0.657, 4.973, 13.195], [6.547, 1.284, 12.575], [6.967, 5.399, 15.639], [6.123, 8.165, 15.029], [8.622, 3.888, 16.309], [10.485, 0.909, 13.92], [8.342, 0.559, 17.652], [9.708, 3.185, 14.337], [0.551, 7.171, 14.904], [5.116, 7.238, 15.387], [7.4, 7.721, 15.238], [5.732, 9.297, 14.414], [4.515, 9.471, 17.712], [9.266, 7.942, 14.066]]}, "run_times": ["melt and quench of 2 cells with the learned potential PET-MAD, 64 runs (164 atoms): 1,966 to 5,581 s each on 4 vCPUs (AMD EPYC, Intel Xeon).", "r²SCAN relaxation, 127 runs (164 atoms): 121 to 955 s each on 16 vCPUs (AMD EPYC, Intel Xeon).", "HSE06 single point, 4 runs (164 atoms): 541 to 671 s each on 16 vCPUs (AMD EPYC)."]}